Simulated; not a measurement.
{"formula": "Rb3Pd2Br7", "space_group": "I4/mmm", "property": "band gap", "method": {"name": "HSE06, without phonons or spin–orbit coupling", "program": "dft", "known_error": "In our one test on a magnet of a 4d or 5d metal HSE06's gap was about 2 eV wider than the measured one, and in 44 magnetic insulators of 3d metals it missed by 0.7 eV on average."}, "notes": ["Whether the gap is direct is judged in the zone of the magnetic cell, which is twice as large as the crystal's primitive cell and folds its bands.", "The remaining notes are on the crystal's structure and ground state.", "r²SCAN+rVV10 can choose the wrong magnetic order, or give one to a crystal that really has none."], "structure": {"cell": {"a": 5.208, "c": 26.955}, "sites": [["Rb", "2a", 0, 0, 0], ["Rb", "4e", 0, 0, 0.1804], ["Pd", "4e", 0, 0, 0.4035], ["Br", "2b", 0, 0, 0.5], ["Br", "4e", 0, 0, 0.3063], ["Br", "8g", 0, 0.5, 0.0941]], "relaxed_in": "r²SCAN+rVV10", "starting_structure": "a calculated one from the Alexandria database"}, "values": {"band_gap_eV": 1.14, "gap_type": "indirect", "least_direct_gap_eV": 1.58, "sizes_of_the_largest_moments_within_atomic_spheres_μB": {"Pd": 0.88}}, "ground_state": {"method": "r²SCAN+rVV10", "program": "dft", "energy_above_hull_meV_per_atom": 0, "band_gap_eV": 0.22, "magnetic_order": "antiferromagnetic"}, "run_times": {"this_property": ["HSE06 single point with band energies, 7 runs (24 atoms, 15 k-points, spin-polarised): from 75 s (bands at 9 k-points) to 2.3 min (bands at 14 k-points) on 32 vCPUs (Intel Xeon), summing to 12 min."]}}